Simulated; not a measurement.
{"formula": "RbBiGeS4", "space_group": "P2_1/c", "property": "relaxed structure and ground state", "method": {"name": "rev-vdW-DF2", "program": "VASP 6.6.1", "in_general": "The crystal is relaxed with density functional theory in VASP, a plane-wave PAW code, using rev-vdW-DF2, a nonlocal van der Waals functional, with spin. DFT starts from a learned potential's guess (PET-MAD or PET-OMat) where that lies near the starting structure, and from the starting structure too where the guess goes far. A few collinear magnetic orders are tried wherever a moment survives, and the relaxation keeps the starting symmetry unless such an order lowers it. All this is at 0 K, for perfectly ordered crystals, without zero-point energy, spin–orbit coupling or a Hubbard U. VASP gives the energies, forces and stresses, and our own optimiser moves the atoms and the cell, with the stress corrected for the finite cutoff.", "caveats": ["Spin–orbit coupling, which is left out, may narrow this gap. In our tests on 266 insulators with bismuth, pooled over methods from PBE and r²SCAN to hybrids and G₀W₀, it took 0.45 eV off the gap in the median, and up to 1.7."]}, "structure": {"cell": {"a": 6.601, "b": 6.791, "c": 17.82, "beta": 108.26}, "sites": [["Rb", "4e", 0.2267, 0.2533, 0.4662], ["Bi", "4e", 0.2621, 0.2153, 0.2208], ["Ge", "4e", 0.2929, 0.7305, 0.8408], ["S", "4e", 0.0861, 0.7584, 0.4178], ["S", "4e", 0.0824, 0.6727, 0.7164], ["S", "4e", 0.4689, 0.5121, 0.1362], ["S", "4e", 0.5027, 0.0013, 0.1447]], "relaxed_in": "rev-vdW-DF2", "starting_structure": "a measured one from the Crystallography Open Database", "before_relaxation": {"space_group": "P2_1/c", "cell": {"a": 6.586, "b": 6.856, "c": 17.981, "beta": 109.07}, "sites": [["Rb", "4e", 0.2097, 0.2431, 0.4646], ["Bi", "4e", 0.2653, 0.1829, 0.2193], ["Ge", "4e", 0.2988, 0.7263, 0.8437], ["S", "4e", 0.087, 0.7398, 0.4152], ["S", "4e", 0.0954, 0.6712, 0.719], ["S", "4e", 0.4796, 0.521, 0.1309], ["S", "4e", 0.4964, 0.0103, 0.1426]]}}, "values": {"volume_Å3_per_atom": 27.09, "density_g_per_cm3": 4.34, "formation_energy_eV_per_atom": -0.693, "band_gap_eV": 1.75, "least_direct_gap_eV": 1.8, "magnetic_order": "none"}, "measured": ["Measured at 153 K: a = 6.586 Å, b = 6.856 Å, c = 17.981 Å and β = 109.07° (Yao et al., Inorganic Chemistry, 2002; COD 4319064). The relaxed volume is 1.1% smaller. In the measured cell, the relaxed fractional coordinates put every atom within 0.23 Å of its measured place."], "notes_on_the_results": {"notes": ["Relaxed RbBiGeS₄: space group P2_1/c, 28 atoms in the primitive cell, 27.09 Å³ per atom, 4.34 g/cm³", "Neighbours: Rb has 8 S at 3.29 to 3.59 Å. Bi has 7 S at 2.80 to 3.10 Å. Ge has 4 S (2 at 2.22, 1 at 2.23 and 1 at 2.25 Å) [GeS₄ tetrahedron, angles 102 to 117°]. S1 has 1 Ge at 2.22 Å, 1 Bi at 2.81 Å (Ge–S–Bi 87°) and 3 Rb (1 at 3.35, 1 at 3.52 and 1 at 3.59 Å). S2 has 1 Ge at 2.25 Å, 2 Bi at 2.88 and 2.93 Å and 1 Rb at 3.29 Å. S3 and S4 have 1 Ge at 2.22 to 2.23 Å, 2 Bi at 2.80 to 3.10 Å and 2 Rb at 3.46 to 3.55 Å. The shortest Bi–Ge distance is 3.46 Å and Rb–Ge 3.88 Å.", "Formation energy: −0.693 eV per atom, from bcc Rb (space group Im-3m), rhombohedral Bi (space group R-3m), Ge (space group Fd-3m) and orthorhombic S₈ (space group Fddd).", "Magnetism: no moments survive from a start with parallel spins.", "Band gap (rev-vdW-DF2): 1.75 eV, indirect, from Γ to the zone-boundary point k = (0.5, 0, 0). The least direct gap is 1.80 eV, at the zone-boundary point k = (0.5, 0, 0). Spin–orbit coupling, which is left out, may narrow this gap. In our tests on 266 insulators with bismuth, pooled over methods from PBE and r²SCAN to hybrids and G₀W₀, it took 0.45 eV off the gap in the median, and up to 1.7. Here k is in the reciprocal axes of the conventional cell."]}, "run_times": {"this_calculation": ["VASP, rev-vdW-DF2 single point, 2 runs (28 atoms): 3.2 min (9 k-points, spin-polarised, light settings) and 3.7 min (32 k-points) on 32 vCPUs (AMD EPYC).", "The learned potential PET-OMat, finite-difference Hessian to precondition DFT's relaxation (28 atoms): 13 s on 4 vCPUs (AMD EPYC).", "VASP, rev-vdW-DF2 relaxation (28 atoms, 9 k-points, 5 steps): 7.1 min on 32 vCPUs (AMD EPYC).", "VASP, rev-vdW-DF2 single point with band energies (28 atoms, 12 k-points, bands at 73 k-points): 11 min on 32 vCPUs (AMD EPYC).", "Together these used 13 vCPU-hours."]}}